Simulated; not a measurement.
{"material": "amorphous SiO₂/largely crystalline HfO₂ with an oxide layer of Ga, at 3.6×10¹⁴ cations/cm²", "family": "thinner and thicker dipole layers between amorphous silica and largely crystalline hafnia", "design": {"dopant": "Ga", "codopant": null, "share": 50, "cations": 4}, "added_cations_1e14_per_cm2": {"Ga": 3.63}, "method": "Learned potentials made this structure. NEP89 quenched the two films, and PET-MAD relaxed them, and then, with every mass set to 25 u, melted the middle of the stack at 5000 K, held it at 3200 K for 4.5 ps, cooled it to 1400 K in 9 ps and then to 100 K, and relaxed it. r²SCAN at 500 eV (PAW, Γ point, dipole correction) then relaxed it for up to 12 steps, towards 0.12 eV/Å. Atoms tagged 0 stayed where the potentials put them, and those tagged 2 moved as one body. The undoped stacks' and crystalline oxides' values were calculated beforehand in the DFT code, with the same PAW files. A threshold shift is the vacuum step of a blank, which is the same stack with a layer of HfO₂, less this stack's. The blank's layer has as many cations as this one. What HSE06 adds to the blank is taken from a blank with eight. No cell was tested for whether bonds still join the silica to the hafnia.", "check_against_measurements": "At this dose the method failed its check. With La, Al and Y, mean shifts from the blank were 0.165 V off, where predicting no shift gives 0.166, though the three came out in the measured order. From the stack with no layer, which wasn't the check's zero, they were 0.05 V off. The measured values were interpolated or scaled from other doses, and the other elements and quantities are unchecked at this one. No measured shift was compared for Ga.", "limits": "There is no silicon channel, gate metal or fixed charge, and the layer was put at the interface by hand. The potentials have no explicit long-range electrostatics. PET-MAD's energies favour large dipoles more than r²SCAN's do, so it probably exaggerates differences between layers. The slab's free faces can set its gap. The melt's height is fixed by an assumed volume for each oxide, which the added thickness mostly repeats.", "note": "This is one small glass. Its step scatters from glass to glass by 0.6 to 1.2 V, depending on the layer, so only the mean of many is a prediction. A state's shares are as the DFT code divides it among the atoms, and another division would give other shares.", "zero_of_the_shifts": "The blank only adds HfO₂ to HfO₂, which should shift nothing, yet its vacuum step lies 0.21 ± 0.05 V from that of the stack with no layer, for an unknown cause. So the zero of these shifts is unsure by about that much, and those from the blank were mostly more negative than the measured ones.", "threshold_shift_of_all_cells_V": {"mean": 0.1, "standard_error": 0.074, "cells": 126, "mean_from_the_stack_with_no_layer": 0.311}, "r2SCAN": {"vacuum_step_hafnia_less_silica_eV": -1.996, "slab_gap_eV": 4.2, "highest_filled_state_shares": {"O": 0.95, "Si": 0.03, "Hf": 0.02, "Ga": 0.01}, "lowest_empty_state_shares": {"O": 0.43, "Si": 0.0, "Hf": 0.56, "Ga": 0.01}, "threshold_shift_V": 1.336, "largest_force_left_eV_per_angstrom": 0.685, "dopants": {"Ga": {"effective_coordination_number": 3.92, "oxygen_bond_angstrom": 1.835, "share_of_its_oxygens_on_Si": 0.6, "share_of_its_oxygens_on_Hf": 0.6}}, "Si_O_Si_bridges": 38, "oxygens_on_one_Si": 21, "O_O_bonds": 0}, "structure_from_the_learned_potentials": {"cell_angstrom": [10.5, 10.5, 28.0], "elements": "O O Si O O Si O O O O Si Si O Si O O Si Si Si O Si O O O Si Si O O O O Si Si O O O O Si O O O O O Si O Si Si O Si O O O O Si O O O O O O O O Si O Si Si Si O O Si O O O O O Hf O O O O O O Hf Hf Hf Hf O Hf Hf O O O O O O O Hf O Hf O O O O O O Hf O Hf Hf O O Hf O Hf O O O O O Hf Hf Hf O O Hf O O O Hf O O O Hf Hf O O Hf O O O O Hf Hf O O Ga O Ga O Ga O Ga O O O", "tags": "1001110011011110011100101001010001101000000101000011000101100111111101012112212121111221111122222121122112221122212211111111222211122122121122221111111111", "positions_angstrom": [[10.272, 6.455, 9.656], [4.109, 6.675, 7.6], [1.584, 4.051, 8.124], [3.962, 2.208, 15.007], [6.638, 5.629, 11.671], [10.452, 4.964, 10.271], [2.352, 7.379, 5.847], [8.678, 5.124, 7.741], [3.657, 1.848, 10.471], [9.195, 3.942, 9.863], [1.629, 8.667, 6.568], [7.093, 6.027, 13.199], [9.686, 0.476, 13.551], [3.74, 8.265, 11.143], [6.613, 0.066, 12.335], [1.655, 8.47, 8.194], [7.398, 9.168, 8.657], [10.196, 6.176, 17.496], [7.191, 0.424, 10.879], [2.93, 3.334, 12.677], [3.836, 0.393, 6.425], [2.869, 3.189, 7.656], [10.459, 5.147, 16.327], [0.127, 3.354, 7.959], [4.981, 7.914, 14.016], [7.943, 5.652, 6.377], [7.91, 9.407, 5.557], [4.539, 6.611, 14.85], [6.96, 10.434, 7.736], [2.178, 7.913, 10.989], [5.672, 6.67, 8.02], [6.789, 10.482, 6.116], [5.194, 10.15, 5.875], [4.081, 9.651, 10.312], [4.218, 0.544, 13.024], [5.534, 3.272, 6.782], [0.56, 0.245, 14.487], [0.074, 8.82, 6.08], [6.182, 8.06, 8.716], [6.534, 6.389, 6.689], [7.602, 4.289, 5.504], [2.514, 9.981, 6.173], [3.943, 3.288, 6.426], [5.982, 0.95, 9.926], [9.007, 8.393, 6.282], [5.699, 1.165, 13.131], [3.984, 0.674, 8.031], [2.973, 6.073, 6.594], [8.116, 2.613, 7.407], [3.692, 1.853, 5.672], [0.373, 2.131, 11.855], [1.452, 4.409, 9.718], [9.042, 3.619, 8.255], [3.614, 4.779, 5.772], [7.008, 1.477, 5.471], [4.622, 6.998, 10.606], [8.846, 6.849, 5.73], [0.169, 5.034, 11.84], [8.842, 2.771, 13.593], [8.65, 8.45, 7.881], [5.913, 5.393, 8.988], [4.383, 0.626, 9.648], [8.423, 1.428, 11.226], [9.447, 1.784, 12.427], [4.11, 2.98, 11.582], [5.438, 5.59, 10.57], [3.374, 0.428, 16.765], [4.435, 4.362, 10.819], [7.038, 2.917, 6.241], [7.827, 9.634, 10.128], [1.665, 5.462, 7.346], [5.514, 2.572, 12.334], [0.268, 5.903, 22.522], [6.385, 7.726, 16.67], [2.291, 4.173, 18.412], [7.909, 7.644, 20.514], [5.188, 0.649, 20.709], [0.807, 4.012, 14.275], [7.953, 2.393, 22.468], [3.749, 9.467, 18.92], [0.263, 2.403, 22.528], [3.286, 0.155, 14.649], [2.572, 7.652, 18.453], [9.204, 4.537, 14.846], [5.916, 5.786, 16.081], [0.261, 9.406, 22.529], [6.661, 4.144, 22.095], [5.031, 9.289, 17.185], [9.026, 9.518, 18.894], [3.777, 2.475, 18.762], [4.853, 9.27, 15.011], [8.134, 10.413, 16.676], [7.909, 4.142, 20.51], [7.953, 9.39, 22.474], [5.188, 4.149, 20.705], [1.411, 7.654, 22.1], [10.438, 0.651, 20.711], [2.26, 0.674, 18.465], [2.658, 7.66, 20.513], [1.253, 2.389, 18.402], [1.599, 1.493, 14.531], [7.908, 0.641, 20.515], [5.188, 7.652, 20.707], [8.359, 2.356, 18.768], [4.626, 2.387, 16.879], [10.436, 7.654, 20.713], [4.073, 2.4, 20.994], [6.659, 7.645, 22.098], [5.919, 3.887, 17.05], [2.975, 3.904, 16.57], [1.409, 0.654, 22.103], [7.958, 5.888, 22.468], [9.324, 2.398, 20.997], [6.587, 5.862, 18.568], [5.512, 2.397, 22.522], [2.704, 9.405, 22.473], [9.572, 7.657, 17.142], [1.159, 6.142, 18.236], [7.734, 4.208, 18.084], [7.596, 7.528, 18.303], [8.332, 1.317, 15.236], [7.976, 5.503, 16.43], [3.652, 7.895, 16.929], [7.52, 0.492, 18.492], [2.659, 4.152, 20.509], [2.709, 5.904, 22.464], [2.706, 2.407, 22.471], [9.326, 5.898, 20.996], [10.362, 0.231, 15.944], [6.541, 4.98, 14.343], [6.446, 9.176, 18.701], [9.322, 9.401, 21.0], [6.658, 0.644, 22.1], [8.486, 3.003, 16.182], [5.515, 5.898, 22.519], [4.076, 5.901, 20.991], [9.184, 5.736, 18.752], [10.438, 4.149, 20.711], [3.57, 5.846, 18.883], [1.222, 9.43, 18.114], [1.414, 4.152, 22.098], [4.072, 9.401, 20.998], [5.511, 9.397, 22.526], [2.659, 0.658, 20.516], [1.135, 3.674, 12.457], [4.062, 8.339, 12.742], [10.015, 9.493, 17.306], [6.485, 1.315, 14.552], [1.162, 7.536, 9.593], [1.606, 9.566, 14.239], [2.376, 3.235, 14.859], [8.676, 5.926, 13.519], [5.813, 0.884, 17.466], [6.5, 7.545, 13.499]]}, "structure_after_r2SCAN": {"cell_angstrom": [10.5, 10.5, 28.0], "elements": "O O Si O O Si O O O O Si Si O Si O O Si Si Si O Si O O O Si Si O O O O Si Si O O O O Si O O O O O Si O Si Si O Si O O O O Si O O O O O O O O Si O Si Si Si O O Si O O O O O Hf O O O O O O Hf Hf Hf Hf O Hf Hf O O O O O O O Hf O Hf O O O O O O Hf O Hf Hf O O Hf O Hf O O O O O Hf Hf Hf O O Hf O O O Hf O O O Hf Hf O O Hf O O O O Hf Hf O O Ga O Ga O Ga O Ga O O O", "tags": "1001110011011110011100101001010001101000000101000011000101100111111101012112212121111221111122222121122112221122212211111111222211122122121122221111111111", "positions_angstrom": [[10.161, 6.416, 9.661], [4.109, 6.675, 7.6], [1.584, 4.051, 8.124], [3.103, 1.86, 15.134], [6.356, 5.459, 11.777], [10.406, 4.941, 10.285], [2.352, 7.379, 5.847], [8.678, 5.124, 7.741], [3.397, 1.654, 10.454], [9.174, 3.896, 9.866], [1.629, 8.667, 6.568], [6.725, 5.737, 13.338], [9.208, 0.163, 13.31], [3.59, 8.111, 11.072], [6.282, -0.085, 12.298], [1.655, 8.47, 8.194], [7.398, 9.168, 8.657], [9.01, 5.651, 17.488], [6.956, 0.355, 10.888], [2.632, 3.29, 12.472], [3.836, 0.393, 6.425], [2.869, 3.189, 7.656], [9.816, 4.371, 16.775], [0.127, 3.354, 7.959], [4.495, 7.588, 14.068], [7.943, 5.652, 6.377], [7.91, 9.407, 5.557], [3.958, 6.246, 14.807], [6.96, 10.434, 7.736], [2.017, 7.833, 10.929], [5.672, 6.67, 8.02], [6.789, 10.482, 6.116], [5.194, 10.15, 5.875], [3.987, 9.501, 10.273], [3.77, 0.27, 13.079], [5.534, 3.272, 6.782], [-0.104, -0.307, 14.36], [0.074, 8.82, 6.08], [6.182, 8.06, 8.716], [6.534, 6.389, 6.689], [7.602, 4.289, 5.504], [2.514, 9.981, 6.173], [3.943, 3.288, 6.426], [5.797, 0.888, 9.914], [9.007, 8.393, 6.282], [5.243, 0.9, 13.106], [3.984, 0.674, 8.031], [2.973, 6.073, 6.594], [8.116, 2.613, 7.407], [3.692, 1.853, 5.672], [0.045, 2.056, 12.048], [1.416, 4.436, 9.718], [9.042, 3.619, 8.255], [3.614, 4.779, 5.772], [7.008, 1.477, 5.471], [4.445, 6.832, 10.533], [8.846, 6.849, 5.73], [0.044, 5.012, 11.868], [8.369, 2.421, 13.698], [8.65, 8.45, 7.881], [5.913, 5.393, 8.988], [4.228, 0.505, 9.641], [8.081, 1.467, 11.224], [9.103, 1.614, 12.458], [3.83, 2.855, 11.492], [5.292, 5.443, 10.53], [2.576, -0.054, 16.775], [4.371, 4.131, 10.649], [7.038, 2.917, 6.241], [7.739, 9.632, 10.153], [1.665, 5.462, 7.346], [5.118, 2.345, 12.389], [-0.904, 5.399, 22.577], [5.608, 7.358, 16.673], [0.968, 3.931, 18.399], [6.736, 7.14, 20.568], [4.015, 0.145, 20.763], [0.253, 3.732, 14.396], [6.78, 1.888, 22.522], [2.694, 8.988, 18.964], [-0.91, 1.899, 22.582], [2.676, -0.151, 14.615], [1.528, 7.24, 18.479], [8.667, 4.039, 14.969], [5.253, 5.43, 16.096], [-0.912, 8.902, 22.583], [5.488, 3.639, 22.15], [4.033, 8.824, 17.239], [7.984, 8.932, 18.943], [2.931, 1.726, 18.874], [4.128, 8.891, 15.088], [7.578, 10.203, 16.834], [6.736, 3.637, 20.564], [6.78, 8.885, 22.528], [4.015, 3.644, 20.76], [0.238, 7.15, 22.154], [9.265, 0.147, 20.766], [1.346, 0.262, 18.476], [1.486, 7.156, 20.567], [0.327, 1.942, 18.377], [0.696, 0.982, 14.965], [6.736, 0.136, 20.57], [4.015, 7.148, 20.762], [7.435, 1.881, 18.885], [3.77, 1.969, 17.05], [9.263, 7.149, 20.767], [2.9, 1.895, 21.049], [5.486, 7.14, 22.153], [5.174, 3.396, 16.989], [2.099, 3.447, 16.85], [0.236, 0.149, 22.157], [6.785, 5.384, 22.523], [8.151, 1.894, 21.051], [5.65, 5.414, 18.352], [4.339, 1.893, 22.577], [1.531, 8.901, 22.527], [8.526, 7.197, 17.142], [-0.023, 5.936, 18.295], [6.864, 3.68, 18.136], [6.647, 7.162, 18.405], [7.761, 0.864, 15.192], [7.551, 5.041, 16.6], [2.78, 7.34, 17.015], [6.593, 0.03, 18.535], [1.487, 3.648, 20.564], [1.536, 5.4, 22.518], [1.534, 1.903, 22.526], [8.153, 5.394, 21.051], [9.418, -0.851, 15.492], [6.131, 4.659, 14.444], [5.428, 8.762, 18.738], [8.149, 8.896, 21.054], [5.485, 0.14, 22.154], [7.821, 2.517, 16.221], [4.343, 5.393, 22.574], [2.903, 5.396, 21.045], [8.14, 5.268, 18.889], [9.265, 3.644, 20.766], [2.37, 5.377, 18.945], [0.237, 9.047, 18.041], [0.241, 3.647, 22.152], [2.899, 8.897, 21.052], [4.338, 8.893, 22.58], [1.486, 0.154, 20.57], [0.866, 3.597, 12.559], [3.849, 8.098, 12.686], [9.056, 8.998, 17.246], [5.92, 0.934, 14.586], [1.025, 7.508, 9.516], [1.131, 9.316, 13.894], [1.437, 2.705, 15.281], [8.294, 5.55, 13.711], [5.02, 0.456, 17.405], [6.082, 7.21, 13.765]]}, "run_times": ["melt and quench of 2 cells with the learned potential PET-MAD, 64 runs (154 atoms): 1,950 to 4,652 s each on 4 vCPUs (AMD EPYC, Intel Xeon).", "r²SCAN relaxation, 128 runs (154 atoms): 86 to 663 s each on 16 vCPUs (AMD EPYC, Intel Xeon).", "HSE06 single point, 4 runs (154 atoms): 330 to 685 s each on 16 vCPUs (AMD EPYC, Intel Xeon)."]}